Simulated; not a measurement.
{"material": "amorphous Si₇₅Al₂₅ oxide", "family": "silicate glasses and oxynitrides", "design": {"base": "Si", "second": "Al", "second_percent": 25, "third": null, "third_percent": 0, "fourth": null, "fourth_percent": 0, "nitrogen": 0}, "nominal_atomic_percent": {"Al": 8.7, "O": 65.22, "Si": 26.09}, "method": "One cell of this glass, which learned potentials quenched from the melt and DFT then relaxed. One cell's values scatter about the glass's. Springs kept the hot anions from pairing. So fast a quench leaves more disorder than a real glass has, and the composition may really crystallise or unmix. VASP then calculated the cells in r²SCAN+rVV10 at one k-point, without spin. A learned potential proposes how the ions follow a strain or a field, and directions in which it slides are pinned. That can leave one cell's modulus a fifth too high. The moduli are Voigt's averages, an upper bound. Neighbours are counted within 1.32 times the cation's usual distance to its three nearest anions, and their means are over the cations. The mean bond length averages each kind of bond's median. The formation energy is from the elements' crystals and molecules, with no correction. The electrons' responses are plain r²SCAN's. The spectrum is of independent electrons on a finer mesh, with the empty bands raised by HSE06's shift. Tauc's line is fitted where α is 30,000 to 200,000 per cm, and no gap is given where it ends well below the cells' lowest transitions. The index is at 633 nm, from ε∞ in a finite field, with that spectrum's dispersion.", "check_against_measurements": {"summary": "Against measurements on dense films and bulk glasses of oxides and oxynitrides, this method's mean error, and its root-mean-square error in a change, were: density 1% low and 5% (45 cases); Young's modulus 18% low and 21% (29 cases); index 1% high and 3% (34 cases); dielectric constant κ 3% low and 37% (76 cases); Tauc gap 13% low and 23% (31 cases, and 1 with no value). Over amorphous materials of all sorts, they were 1% high and 2% for 50 bond lengths, and 1% high and 13% for 53 coordination numbers. No formation energy or thermal conductivity was compared.", "properties": {"density": {"bar": "met", "least_change_taken_as_resolved": "12%"}, "Young's modulus": {"bar": "missed, with an error in a change of 21% (23% among films), against a bar of 11% and 64% for predicting no change", "least_change_taken_as_resolved": "26%"}, "refractive index": {"bar": "missed, with an error in a change of 4.1% among films, against a bar of 3.5% and 19% for predicting no change", "least_change_taken_as_resolved": "7%"}, "dielectric constant κ": {"bar": "missed, with an error in a change of 37% (45% among films), against a bar of 15% and 90% for predicting no change", "least_change_taken_as_resolved": "57%"}, "Tauc gap": {"bar": "missed, with an error in a change of 23%, against a bar of 9% and 39% for predicting no change", "least_change_taken_as_resolved": "26%"}, "mean bond length": {"bar": "missed, with an error in a change of 2.7% among films, against a bar of 2% and 22% for predicting no change", "least_change_taken_as_resolved": "4%"}, "mean coordination number": {"bar": "missed, with an error in a change of 13% (15% among films), against a bar of 10% and 69% for predicting no change", "least_change_taken_as_resolved": "17%"}}}, "atoms_in_the_cell": {"Al": 8, "O": 64, "Si": 26}, "density_g_per_cm3": 2.234, "youngs_modulus_gpa": 65.148, "mean_coordination": 4.0, "mean_bond_length_angstrom": 1.645, "formation_energy_ev_per_atom": -2.959, "static_dielectric_constant": 4.211, "refractive_index": 1.477, "tauc_gap_ev": 6.521, "bulk_modulus_gpa": 40.057, "shear_modulus_gpa": 26.506, "electronic_dielectric_constant": 2.157, "hse06_gap_between_levels_at_gamma_ev": 6.005, "failures": [], "structure_from_the_learned_potential": {"cubic_cell_side_angstrom": 11.403, "positions_angstrom": {"Al": [[0.099, 5.817, 1.03], [7.27, 0.332, 8.901], [7.759, 9.834, 4.823], [5.604, 10.332, 2.939], [2.249, 9.3, 4.549], [2.772, 0.498, 3.815], [10.704, 5.237, 8.04], [11.213, 3.07, 10.958]], "O": [[11.092, 11.174, 6.939], [6.358, 4.438, 5.467], [4.007, 10.284, 9.785], [0.936, 5.103, 7.574], [3.527, 1.448, 9.964], [5.702, 5.673, 10.966], [6.457, 10.994, 4.466], [10.556, 1.174, 1.902], [0.716, 6.825, 11.191], [9.258, 3.061, 11.302], [9.866, 9.702, 8.648], [5.105, 8.685, 3.012], [1.834, 10.949, 5.194], [7.61, 8.628, 3.628], [0.64, 10.656, 1.298], [9.124, 5.127, 4.056], [3.063, 11.216, 0.67], [7.84, 1.115, 0.926], [6.739, 7.404, 1.298], [2.741, 7.887, 9.789], [1.193, 5.815, 4.947], [9.749, 4.985, 6.634], [2.935, 6.504, 6.836], [10.346, 7.112, 5.054], [1.409, 1.748, 6.361], [3.508, 8.76, 5.571], [2.585, 10.203, 3.0], [8.594, 0.414, 7.855], [4.519, 0.287, 3.354], [0.624, 9.314, 10.175], [10.103, 10.949, 11.051], [2.709, 3.995, 5.887], [3.738, 2.393, 7.608], [5.119, 3.558, 9.562], [8.448, 3.344, 2.341], [5.871, 1.228, 8.69], [6.03, 2.37, 3.691], [4.515, 8.372, 7.993], [0.981, 8.311, 4.091], [1.58, 1.545, 3.111], [0.375, 1.473, 11.005], [8.401, 2.779, 4.877], [7.403, 10.83, 10.343], [7.85, 6.614, 5.781], [7.673, 4.393, 9.627], [5.398, 0.6, 0.036], [6.693, 3.392, 0.365], [9.859, 6.54, 8.884], [11.383, 6.363, 2.633], [7.572, 7.255, 10.148], [6.155, 1.73, 5.946], [10.467, 3.994, 9.448], [2.259, 8.674, 0.81], [5.345, 6.878, 6.047], [0.356, 4.188, 0.664], [10.773, 3.101, 3.598], [8.867, 9.936, 6.094], [9.74, 8.375, 10.913], [6.267, 6.347, 3.644], [5.222, 8.219, 10.626], [10.989, 0.732, 4.559], [3.708, 1.551, 5.104], [9.41, 5.721, 11.252], [6.645, 10.352, 1.57]], "Si": [[11.381, 1.637, 3.247], [2.883, 2.452, 6.265], [1.543, 8.129, 10.839], [10.435, 9.629, 10.165], [1.908, 5.361, 6.326], [3.987, 0.147, 10.803], [9.6, 10.656, 7.35], [2.144, 10.139, 1.435], [6.309, 7.172, 11.162], [9.242, 3.575, 3.731], [6.8, 2.948, 5.046], [6.236, 4.252, 10.468], [6.428, 7.764, 2.862], [6.845, 11.353, 0.363], [0.275, 6.886, 4.128], [11.135, 0.376, 0.592], [4.585, 2.149, 8.941], [4.126, 8.678, 9.528], [9.165, 7.055, 10.223], [9.121, 4.39, 10.315], [0.593, 0.451, 5.804], [4.04, 7.649, 6.598], [5.402, 1.109, 4.568], [8.003, 2.686, 0.981], [9.295, 5.957, 5.454], [6.435, 6.052, 5.23]]}}, "structure_relaxed_by_dft": {"cubic_cell_side_angstrom": 11.356, "positions_angstrom": {"Al": [[11.341, 5.788, 0.986], [7.271, 0.356, 8.884], [7.726, 9.779, 4.817], [5.563, 10.247, 2.927], [2.254, 9.271, 4.523], [2.776, 0.509, 3.763], [10.673, 5.188, 8.013], [11.186, 3.031, 10.907]], "O": [[11.072, 11.146, 6.914], [6.35, 4.39, 5.492], [3.965, 10.25, 9.715], [0.94, 5.035, 7.519], [3.508, 1.464, 9.916], [5.668, 5.666, 10.924], [6.409, 10.911, 4.46], [10.506, 1.204, 1.891], [0.678, 6.773, 11.117], [9.223, 3.027, 11.255], [9.835, 9.655, 8.611], [5.07, 8.597, 3.0], [1.831, 10.921, 5.147], [7.575, 8.566, 3.638], [0.594, 10.58, 1.337], [9.044, 5.13, 4.058], [2.986, 11.168, 0.633], [7.796, 1.092, 0.945], [6.741, 7.357, 1.298], [2.738, 7.832, 9.748], [1.125, 5.743, 4.881], [9.702, 4.971, 6.615], [2.838, 6.549, 6.76], [10.286, 7.119, 5.04], [1.416, 1.78, 6.311], [3.535, 8.786, 5.546], [2.596, 10.156, 2.977], [8.61, 0.464, 7.863], [4.515, 0.287, 3.302], [0.63, 9.281, 10.141], [10.05, 10.925, 11.004], [2.751, 4.015, 5.826], [3.743, 2.387, 7.553], [5.096, 3.571, 9.506], [8.425, 3.34, 2.336], [5.868, 1.239, 8.674], [6.048, 2.35, 3.676], [4.513, 8.322, 7.957], [1.006, 8.257, 4.071], [1.586, 1.558, 3.065], [0.417, 1.442, 10.963], [8.407, 2.75, 4.875], [7.368, 10.768, 10.3], [7.793, 6.605, 5.802], [7.655, 4.402, 9.598], [5.353, 0.569, 0.059], [6.664, 3.372, 0.359], [9.847, 6.49, 8.876], [11.249, 6.375, 2.583], [7.553, 7.224, 10.107], [6.149, 1.682, 5.933], [10.44, 3.958, 9.413], [2.236, 8.607, 0.816], [5.274, 6.802, 6.013], [0.314, 4.157, 0.68], [10.755, 3.144, 3.587], [8.817, 9.925, 6.092], [9.701, 8.354, 10.895], [6.258, 6.269, 3.636], [5.213, 8.22, 10.594], [10.948, 0.764, 4.53], [3.708, 1.547, 5.058], [9.407, 5.701, 11.248], [6.621, 10.267, 1.574]], "Si": [[11.346, 1.677, 3.223], [2.897, 2.468, 6.21], [1.529, 8.069, 10.79], [10.394, 9.602, 10.131], [1.881, 5.343, 6.256], [3.946, 0.15, 10.747], [9.58, 10.638, 7.334], [2.11, 10.078, 1.428], [6.288, 7.155, 11.12], [9.212, 3.582, 3.727], [6.803, 2.908, 5.05], [6.211, 4.249, 10.426], [6.41, 7.69, 2.861], [6.807, 11.281, 0.372], [0.241, 6.859, 4.081], [11.089, 0.373, 0.603], [4.573, 2.158, 8.896], [4.11, 8.645, 9.486], [9.143, 7.033, 10.199], [9.101, 4.37, 10.287], [0.603, 0.474, 5.769], [4.009, 7.633, 6.557], [5.394, 1.088, 4.537], [7.97, 2.662, 0.988], [9.242, 5.961, 5.452], [6.401, 5.998, 5.23]]}}, "run_times": ["melt and quench on the learned potential PET-MAD-S 1.6, 6 runs (98 to 103 atoms): 2,923 to 7,748 s each on 4 vCPUs (AMD EPYC, Intel Xeon).", "r²SCAN+rVV10 relaxation in VASP, 6 runs (98 to 103 atoms): 267 to 566 s each on 16 vCPUs (AMD EPYC, Intel Xeon).", "r²SCAN response to a field in VASP, 4 runs (98 to 103 atoms): 607 to 1,367 s each on 16 vCPUs (AMD EPYC, Intel Xeon).", "r²SCAN+rVV10 force constants in VASP, 4 runs (98 to 103 atoms): 367 to 685 s each on 16 vCPUs (AMD EPYC, Intel Xeon).", "r²SCAN+rVV10 elastic constants in VASP, 6 runs (98 to 103 atoms): 720 to 967 s each on 16 vCPUs (AMD EPYC, Intel Xeon).", "HSE06 levels in VASP, 4 runs (98 to 103 atoms): 103 to 163 s each on 16 vCPUs (AMD EPYC, Intel Xeon).", "r²SCAN optical spectrum in VASP, 4 runs (98 to 103 atoms): 388 to 460 s each on 16 vCPUs (Intel Xeon).", "r²SCAN response to a field in VASP (again, by damped steps, as the Born charges had missed their sum rule), 3 runs (98 to 103 atoms): 892 to 2,773 s each on 16 vCPUs (AMD EPYC, Intel Xeon)."]}